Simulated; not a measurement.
{"formula": "Cu2U3O8(CO3)2(OH)2·4H2O", "space_group": "P-1", "property": "electric field gradients and quadrupole couplings", "method": {"name": "r²SCAN+U+rVV10 (U = 3 eV on Cu)", "program": "dft", "known_error": "In our tests on 74 crystals, none a known magnet or with a U, 83 quadrupole couplings lay typically 10% from the measured ones, but small ones can be far off, and in four salts with nearly degenerate d orbitals Fe's Mössbauer splittings were mostly 1.6 to 3 times too large."}, "notes": ["The gradients are for atoms at rest. Vzz is the tensor's principal value of largest size. A coupling is the size of eQVzz/h, for the isotope's tabulated quadrupole moment Q (Stone, IAEA, INDC(NDS)-0833, 2021). A site's number counts its element's sites in the structure's order.", "Spin–orbit coupling is left out, which can move the gradients at and beside U. In our tests it moved some heavy elements' by next to nothing, and Bi's in Bi₂Se₃ by over half.", "The gradients are those of the magnetic state, whose order, uneven filling of the orbitals or slight distortion can give a site a gradient or an asymmetry that the structure's symmetry forbids. Where it makes a site's atoms differ, the largest is given. An NQR line leaves out the hyperfine field of that order, which would split it.", "Our tests had no ²H. Where water or a CH₃, NH₃ or NH₄ group turns, a measured coupling is an average, and can be far smaller.", "The remaining notes are on the crystal's structure and ground state.", "In our tests on ten oxides and oxychlorides of divalent Cu, the gap in r²SCAN with a U missed measured ones by 0.4 eV on average, and was from 1.0 too narrow to 0.4 too wide.", "With spin–orbit coupling a gap in r²SCAN+U+rVV10 is usually too narrow, so it needn't be nearer the real one than the gap without.", "r²SCAN+U+rVV10 can choose the wrong magnetic order, or give one to a crystal that really has none."], "caution": "The crystal's structure or ground state is in some doubt; see the notes after the results.", "values": {"sites": {"Cu": {"Vzz_1e21_V_per_m2": -17.7, "asymmetry": 0.13, "Vzz_axis": "at 88° to its shortest bond (to O)", "isotope": "63Cu", "quadrupole_coupling_size_MHz": 93.9, "highest_NQR_line_MHz": 47.1}, "U1": {"Vzz_1e21_V_per_m2": null}, "U2": {"Vzz_1e21_V_per_m2": null}, "H1": {"Vzz_1e21_V_per_m2": 3.31, "asymmetry": 0.15, "isotope": "2H", "quadrupole_coupling_size_MHz": 0.229, "highest_NQR_line_MHz": 0.18}, "H2": {"Vzz_1e21_V_per_m2": 3.34, "asymmetry": 0.12, "isotope": "2H", "quadrupole_coupling_size_MHz": 0.231, "highest_NQR_line_MHz": 0.18}, "H3": {"Vzz_1e21_V_per_m2": 3.42, "asymmetry": 0.12, "isotope": "2H", "quadrupole_coupling_size_MHz": 0.236, "highest_NQR_line_MHz": 0.184}, "H4": {"Vzz_1e21_V_per_m2": 3.92, "asymmetry": 0.12, "isotope": "2H", "quadrupole_coupling_size_MHz": 0.271, "highest_NQR_line_MHz": 0.212}, "H5": {"Vzz_1e21_V_per_m2": 3.56, "asymmetry": 0.06, "isotope": "2H", "quadrupole_coupling_size_MHz": 0.246, "highest_NQR_line_MHz": 0.188}, "C": {"Vzz_1e21_V_per_m2": 2.63, "asymmetry": 0.21}, "O1": {"Vzz_1e21_V_per_m2": 2.3, "asymmetry": 0.35, "isotope": "17O", "quadrupole_coupling_size_MHz": 1.42, "highest_NQR_line_MHz": 0.417}, "O2": {"Vzz_1e21_V_per_m2": 11.3, "asymmetry": 0.5, "isotope": "17O", "quadrupole_coupling_size_MHz": 6.96, "highest_NQR_line_MHz": 2.0}, "O3": {"Vzz_1e21_V_per_m2": 11.8, "asymmetry": 0.48, "isotope": "17O", "quadrupole_coupling_size_MHz": 7.31, "highest_NQR_line_MHz": 2.1}, "O4": {"Vzz_1e21_V_per_m2": 11.9, "asymmetry": 0.48, "isotope": "17O", "quadrupole_coupling_size_MHz": 7.34, "highest_NQR_line_MHz": 2.12}, "O5": {"Vzz_1e21_V_per_m2": -14.6, "asymmetry": 0.58, "isotope": "17O", "quadrupole_coupling_size_MHz": 9.07, "highest_NQR_line_MHz": 2.57}, "O6": {"Vzz_1e21_V_per_m2": -13.3, "asymmetry": 0.61, "isotope": "17O", "quadrupole_coupling_size_MHz": 8.23, "highest_NQR_line_MHz": 2.32}, "O7": {"Vzz_1e21_V_per_m2": -3.38, "asymmetry": 0.68, "isotope": "17O", "quadrupole_coupling_size_MHz": 2.09, "highest_NQR_line_MHz": 0.584}, "O8": {"Vzz_1e21_V_per_m2": 1.35, "asymmetry": 0.32, "isotope": "17O", "quadrupole_coupling_size_MHz": 0.837, "highest_NQR_line_MHz": 0.246}, "O9": {"Vzz_1e21_V_per_m2": 8.14, "asymmetry": 0.73, "isotope": "17O", "quadrupole_coupling_size_MHz": 5.04, "highest_NQR_line_MHz": 1.39}, "O10": {"Vzz_1e21_V_per_m2": 1.95, "asymmetry": 0.44, "isotope": "17O", "quadrupole_coupling_size_MHz": 1.21, "highest_NQR_line_MHz": 0.35}}}, "structure": {"cell": {"a": 6.898, "b": 7.715, "c": 7.722, "alpha": 90.09, "beta": 94.32, "gamma": 91.59}, "sites": [["Cu", "2i", 0.2643, 0.4939, 0.4965], ["U", "1a", 0, 0, 0], ["U", "2i", 0.4834, 0.8033, 0.862], ["H", "2i", 0.1667, 0.2206, 0.6685], ["H", "2i", 0.1826, 0.7741, 0.3207], ["H", "2i", 0.3234, 0.8226, 0.4875], ["H", "2i", 0.3679, 0.1837, 0.6], ["H", "2i", 0.4742, 0.4597, 0.7573], ["C", "2i", 0.0278, 0.3187, 0.23], ["O", "2i", -0.0045, 0.8627, 0.1946], ["O", "2i", 0.0359, 0.4455, 0.3345], ["O", "2i", 0.1352, 0.742, 0.8409], ["O", "2i", 0.178, 0.2392, 0.1857], ["O", "2i", 0.2511, 0.2495, 0.5749], ["O", "2i", 0.2865, 0.7311, 0.4022], ["O", "2i", 0.3154, 0.991, 0.0129], ["O", "2i", 0.4452, 0.9318, 0.665], ["O", "2i", 0.4615, 0.5592, 0.679], ["O", "2i", 0.4819, 0.3268, 0.9459]], "relaxed_in": "r²SCAN+U+rVV10 (U = 3 eV on Cu)", "starting_structure": "a calculated one from the Materials Project"}, "ground_state": {"method": "r²SCAN+U+rVV10", "program": "dft", "energy_above_hull_meV_per_atom": 0, "magnetic_order": "ferromagnetic", "kind_of_order_is_decided_in_this_method": false}, "notes_on_the_results": {"notes": ["In 10²¹ V/m², Vzz comes out as −75.3 (asymmetry 0.53) at U1 and +82.2 (asymmetry 0.54) at U2. That isn't given as a value, since the f shell may be partly filled, and this calculation can't be relied on for which of its orbitals are filled.", "By Löwdin's projections, Cu's d orbitals hold 9.23 electrons, and dxy + dx²−y² − (dxz + dyz)/2 − dz² is −0.70, with z along the axis of Vzz. These counts move charge from anions to cations, so they compare only between sites with like neighbours, and to about 0.03 electron. A positive imbalance makes Vzz more positive, but uneven p orbitals, which aren't counted, often outweigh it.", "The remaining notes are on the crystal's structure and ground state.", "The magnetic order is undecided, since the lowest states are too close to rank with confidence.", "The gap depends on the order: in r²SCAN+U+rVV10 and on the same k-points, another state, with opposed spins and no net moment, has a gap that is 0.05 eV wider.", "The electrons with a U may settle in several states, and this is the lowest that a search found in this cell."]}, "run_times": {"this_property": ["r²SCAN+U+rVV10 single point with electric field gradients (37 atoms, 120 k-points, spin-polarised): 98 s on 16 vCPUs (AMD EPYC).", "r²SCAN+U+rVV10 single point (37 atoms, 120 k-points, spin-polarised): 2.2 min on 16 vCPUs (AMD EPYC).", "Together these used 61 vCPU-minutes."]}}